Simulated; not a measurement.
{"formula": "TiCoP", "space_group": "Pnma", "property": "Seebeck coefficient against doping and temperature", "of": {"carriers": "holes"}, "method": {"name": "Boltzmann equation at a constant relaxation time, on HSE06's bands with spin–orbit coupling, as our own script fitted them to its levels and r²SCAN's", "program": "The DFT code and BoltzTraP2 26.3.1", "known_error": "In our tests on five undoped semimetals at 300 K, it had the wrong sign in two, and missed the measured coefficients by 8 to 79 μV/K, while it gave another, Fe₂VAl, a false gap of about 1 eV. In later tests with the DFT code on ScAs and WSi₂, whose bands overlap by over 1 eV, it had the right signs, and missed their small coefficients by up to 7 μV/K. Our only test on a doped crystal whose bands overlap by over 0.1 eV in r²SCAN was Cu₃SbSe₄, which is really a semiconductor, and there it missed measured coefficients by up to 370 μV/K."}, "notes": ["BoltzTraP2 interpolated the bands from 721 k-points that symmetry leaves distinct, and misses further points near the edges by about 2 meV.", "Each mass is that of one parabolic band with as many holes and the same conductivity or Seebeck coefficient. Those are of the holes alone, and count the undoped crystal's own among them.", "The values without an axis are for grains of all orientations side by side.", "While one sign of carrier conducts, the coefficient depends on how the relaxation time changes with energy, and not on its length. The second set of values has scattering in proportion to the density of states, which in doped crystals missed measurements by more, nearly always falling short, and sometimes had the wrong sign. Among undoped semimetals it had the measured sign in CoSi, NbP, NbAs, TaAs and ScAs, but on r²SCAN's bands not in Fe₂VAl.", "Doping only moves the Fermi level in the static crystal's bands, which is crude at 10²¹ per cm³. Phonon drag and polarons are left out, and whether the crystal can be so doped or so heated isn't calculated."], "caution": "Some of these results are doubtful; see the notes after them.", "structure": {"cell": {"a": 6, "b": 3.533, "c": 6.788}, "sites": [["Ti", "4c", 0.0234, 0.25, 0.179], ["Co", "4c", 0.1388, 0.25, 0.5626], ["P", "4c", 0.2678, 0.25, 0.8794]], "relaxed_in": "r²SCAN", "starting_structure": "a calculated one from the Materials Project"}, "values": {"net_doping_per_cm3": [1e+18, 1e+19, 1e+20, 1e+21], "seebeck_coefficient_microvolt_per_K": {"300 K": [-10, -9, -3, 39], "600 K": [-15, -14, -8, 42], "900 K": [-17, -17, -12, 31]}, "seebeck_coefficient_with_scattering_by_density_of_states_microvolt_per_K": {"300 K": [-34, -34, -37, -38], "600 K": [-53, -53, -55, -59], "900 K": [-54, -54, -56, -61]}, "seebeck_coefficient_by_axis_microvolt_per_K": {"a": {"300 K": [23, 22, 22, 24], "600 K": [29, 29, 32, 38], "900 K": [20, 20, 23, 40]}, "b": {"300 K": [-13, -12, -2, 51], "600 K": [-19, -18, -10, 55], "900 K": [-20, -19, -13, 41]}, "c": {"300 K": [-36, -36, -31, 38], "600 K": [-44, -43, -38, 24], "900 K": [-39, -39, -36, 7]}}, "conductivity_over_relaxation_time_1e18_per_ohm_m_s": {"300 K": [26, 26, 25, 32], "600 K": [31, 31, 31, 34], "900 K": [38, 38, 38, 39]}, "conductivity_over_relaxation_time_by_axis_1e18_per_ohm_m_s": {"a": {"300 K": [23, 23, 24, 31], "600 K": [23, 23, 24, 29], "900 K": [25, 25, 25, 29]}, "b": {"300 K": [30, 30, 30, 42], "600 K": [40, 40, 40, 45], "900 K": [52, 52, 51, 53]}, "c": {"300 K": [24, 24, 22, 22], "600 K": [30, 30, 29, 27], "900 K": [38, 38, 37, 34]}}, "undoped_seebeck_coefficient_microvolt_per_K": {"300 K": -10, "600 K": -15, "900 K": -18}, "undoped_seebeck_coefficient_with_scattering_by_density_of_states_microvolt_per_K": {"300 K": -34, "600 K": -53, "900 K": -54}, "undoped_seebeck_coefficient_by_axis_microvolt_per_K": {"a": {"300 K": 23, "600 K": 29, "900 K": 20}, "b": {"300 K": -13, "600 K": -19, "900 K": -20}, "c": {"300 K": -36, "600 K": -44, "900 K": -39}}, "undoped_conductivity_over_relaxation_time_1e18_per_ohm_m_s": {"300 K": 26, "600 K": 31, "900 K": 38}, "undoped_conductivity_over_relaxation_time_by_axis_1e18_per_ohm_m_s": {"a": {"300 K": 23, "600 K": 23, "900 K": 25}, "b": {"300 K": 30, "600 K": 40, "900 K": 52}, "c": {"300 K": 24, "600 K": 30, "900 K": 38}}, "undoped_carriers_of_each_sign_per_cm3": {"300 K": 2.3e+20, "600 K": 3.6e+20, "900 K": 5.7e+20}, "fermi_level_below_the_valence_band_top_eV": {"300 K": [0.11, 0.11, 0.12, 0.2], "600 K": [0.09, 0.09, 0.1, 0.18], "900 K": [0.07, 0.07, 0.08, 0.15]}, "conductivity_mass_in_electron_masses": {"300 K": [0.71, 0.71, 0.76, 1.1], "600 K": [1.0, 1.0, 1.0, 1.3], "900 K": [1.4, 1.4, 1.4, 1.6]}, "seebeck_mass_in_electron_masses": {"300 K": [1.3, 1.3, 1.4, 2.5], "600 K": [1.9, 1.9, 2.0, 2.5], "900 K": [2.3, 2.3, 2.3, 2.5]}, "highest_power_factor_over_relaxation_time_1e10_W_per_m_K2_s": {"300 K": 4.9, "600 K": 5.9, "900 K": 3.6}, "doping_at_that_power_factor_per_cm3": {"300 K": 1e+21, "600 K": 1e+21, "900 K": 1e+21}, "seebeck_coefficient_at_that_power_factor_microvolt_per_K": {"300 K": 39, "600 K": 42, "900 K": 31}, "overlap_of_these_bands_eV": 0.28}, "ground_state": {"method": "r²SCAN", "program": "dft", "energy_above_hull_meV_per_atom": 0, "magnetic_order": "none"}, "notes_on_the_results": {"notes": ["The bands are r²SCAN's, corrected by a fit to HSE06's own levels at 54 k-points. Near the edges the fit misses a point that is left out of it by about 17 meV, on average.", "The bands have an overlap of 0.28 eV, against an overlap of 0.21 eV in r²SCAN with spin–orbit coupling. A narrow gap or an overlap can change much with the method, and these results with it. HSE06 was made self-consistent on a thin k-mesh, which can widen a narrow gap by about 0.05 eV.", "Within 0.3 eV of their top, the valence bands have maxima at Γ (one valley), at a point near k = (0.32, 0, 0.02) (2 valleys, 0.02 eV lower), at a point near k = (0, 0, 0.37) (2 valleys, 0.16 eV lower) and at a point near k = (0, 0, 0.37) (2 valleys, 0.21 eV lower). Here k is in the reciprocal axes of the conventional cell. Near the valence band's top the fit misses one of HSE06's own levels by 37 meV, so a valley there may be only the fit's, and the holes' masses and coefficients may be well off. Valleys with a barrier of under 15 meV between them count as one.", "If the real crystal has a gap, even HSE06 may leave it too narrow or closed, since the structure was relaxed without one, which can move the bonds that set it.", "The undoped crystal's own electrons and holes change the coefficient by 10 μV/K or more up to 10²¹ per cm³ at 300 K, up to 10²¹ at 600 K and up to 10²¹ at 900 K, and the second set's often at heavier doping and lower temperature too. Those values, of which some even have their sign reversed, hang on the overlap, and on giving electrons and holes the same relaxation time.", "The undoped values hang on the overlap, and the coefficient above all on the assumption that electrons and holes have the same relaxation time.", "The highest power factor is sought among the dopings of 10¹⁷ to 10²¹ per cm³ that give the coefficient the carriers' own sign, and leave the Fermi level within 0.5 eV of the overlap. At 300, 600 and 900 K it is still rising at one of those limits. At 300, 600 and 900 K its coefficient is under 100 μV/K in size, so the carriers' own conduction of heat would leave a poor thermoelectric."]}, "run_times": {"this_property": ["r²SCAN+SOC single point with band energies, 13 runs (12 atoms, 360 k-points): from 23 s (bands at 4 k-points) to 41 s (bands at 82 k-points) on 16 vCPUs (AMD EPYC), summing to 7.2 min.", "Gaussian-process model of a hybrid's correction to the bands, 4 runs: 3 to 4 s each on 4 vCPUs (Intel Xeon), summing to 14 s.", "HSE06+SOC single point with band energies, 4 runs (12 atoms, 45 k-points, light settings): from 7.8 min (bands at 9 k-points) to 15 min (bands at 12 k-points) on 16 vCPUs (AMD EPYC), summing to 40 min.", "BoltzTraP2, band interpolation and Boltzmann transport (12 atoms, 12 bands, 721 irreducible k-points): 29 s on 4 vCPUs (Intel Xeon).", "BoltzTraP2, band interpolation and search for valleys (12 atoms, 12 bands, 721 irreducible k-points): 24 s on 4 vCPUs (Intel Xeon).", "Together these used 13 vCPU-hours."]}}